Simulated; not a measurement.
{"formula": "Mg2SiS4", "space_group": "Pnma", "property": "point defect", "of": {"defect": "Ni on Mg's site", "site": ["Mg", "4a", 0, 0, 0]}, "method": {"name": "HSE06 supercell at one k-point, with the atoms held where r²SCAN left them after a search in PBEsol, and corrected for its size", "program": "VASP 6.6.1, with our DFT code for the band gap and the permittivities, and pydefect 0.10.1 for the correction", "known_error": "Twelve levels of V to Ni in five semiconductors, none an oxide or halide, lay 0.2 eV too near the valence band on average and up to 0.75."}, "notes": ["Where Ni has a partly filled d or f shell, its levels are less sure, since its structures and spins are r²SCAN's, and a hybrid too can misplace such a shell.", "An electron that might trap itself beside it wasn't sought. Only the nearest neighbours are listed, so longer bonds may be left out.", "The remaining notes are on the crystal's structure and ground state.", "The gap in r²SCAN is typically 20 to 30% too narrow, by our tests."], "caution": "Some of these results are doubtful; see the notes after them.", "structure": {"cell": {"a": 12.722, "b": 7.434, "c": 5.926}, "sites": [["Mg", "4a", 0, 0, 0], ["Mg", "4c", 0.2312, 0.25, 0.4927], ["Si", "4c", 0.4105, 0.25, 0.9059], ["S", "4c", 0.065, 0.25, 0.739], ["S", "4c", 0.4078, 0.25, 0.2611], ["S", "8d", 0.1661, 0.5242, 0.2533]], "relaxed_in": "r²SCAN", "starting_structure": "a calculated one from the Materials Project"}, "values": {"host_band_gap_eV": 4.03, "stable_charges": [1, 0, -1], "transition_levels": [{"charges": "+1/0", "above_valence_band_eV": 0.28, "below_conduction_band_eV": 3.74}, {"charges": "0/-1", "above_valence_band_eV": 3.18, "below_conduction_band_eV": 0.85}]}, "ground_state": {"method": "r²SCAN", "program": "our DFT code", "energy_above_hull_meV_per_atom": 0, "magnetic_order": "none"}, "notes_on_the_results": {"notes": ["Charges from +2 to −2 were calculated, in a supercell of 56 atoms whose images lie 9.5 Å apart. There, at one mean-value k-point, away from Γ, VASP relaxed 24 defect structures with PBEsol, and then, with r²SCAN, the best at each charge that the defect held. A relaxation stops, often at its first step in the second functional, once it is predicted to gain under 4 meV more in the first or 8 meV in the second, and that gain is counted. One that runs out of steps may have up to 50 meV left. The size correction (after Kumagai and Oba) uses a static permittivity of 8.5 to 9.5 by axis. Of two sites it is on the one that is lowest at a charge of 0, by 0.41 eV in PBEsol. Its other charges were started only there, and on another site its levels may differ.", "VASP then ran HSE06 on five of the defect's structures and on the perfect cell, with the atoms held. Those are the states that were stable in r²SCAN or might become so, and the hybrid hasn't tested any other charge. The valence-band top is the perfect cell's highest level, moved by r²SCAN's step from its k-point to the true top, and the gap of 4.0 eV is HSE06's by our DFT code.", "As the Fermi level rises through the gap, the defect's charge goes from +1 to 0, then −1. (+1/0) lies 0.28 eV above the valence-band top and 3.74 eV below the conduction-band bottom. (0/−1) lies 3.18 eV above the valence-band top and 0.85 eV below the conduction-band bottom.", "Counting from the valence-band top, the study from r²SCAN's energies, in the same gap, has (+2/+1) at 0.03 eV; (+1/0) at 0.75 eV; (0/−1) at 3.24 eV; (−1/−2) at 3.76 eV.", "At a charge of 0, with two unpaired electrons and 85% of the atoms' spin on one Ni, it has 6 S at 2.46 to 2.53 Å, where Mg had 6 S at 2.56 to 2.61 Å. At a charge of −1, with one unpaired electron and 93% of the atoms' spin on one Ni, it has 6 S at 2.45 to 2.61 Å, where Mg had 6 S at 2.56 to 2.61 Å. At a charge of +1, with one unpaired electron and 76% of the atoms' spin on one Ni, it has 6 S at 2.34 to 2.56 Å, where Mg had 6 S at 2.56 to 2.61 Å.", "HSE06 often makes so wide a gap too narrow, by a few tenths of an eV or, in the widest, by over 2 eV, so levels may lie further from one edge or both than is given, and one just inside the true gap may be missed."]}, "run_times": {"this_property": ["Our DFT code, r²SCAN single point (28 atoms, 16 k-points): 14 s on 4 vCPUs (AMD EPYC).", "Our DFT code, HSE06 single point (28 atoms, 18 k-points): 57 s on 32 vCPUs (AMD EPYC).", "Our DFT code, r²SCAN single point with band energies (28 atoms, 40 k-points, bands at 4 k-points): 11 s on 16 vCPUs (AMD EPYC).", "Our DFT code, r²SCAN DFPT Γ-point phonons, permittivity and Born charges with their ground state (28 atoms, 16 k-points, further k-points of its own for the field's response): 87 s on 16 vCPUs (AMD EPYC).", "pydefect, finite-size charge corrections, 27 runs: 2 to 3 s each on 4 vCPUs, summing to 56 s.", "Its runs, timed or not, include those on the perfect crystal, and the semilocal search for the defect's structures."]}}